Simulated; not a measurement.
{"formula": "Rb4HCl2F", "space_group": "P2/m", "property": "Bader charges", "method": {"name": "r²SCAN+rVV10, with Bader's analysis of the density", "program": "our DFT code", "known_error": "In our tests on over 100 crystals, our DFT code's and VASP's mean charges of an element differed by 0.01 e in the median, and by about 0.3 e at most, in perchlorates, where our DFT code's match a calculation with all the electrons."}, "notes": ["A Bader charge is not an oxidation state: in a salt it's usually smaller, and in an alloy it also counts how the atoms share the space.", "Our own script averages the atoms' charges, and gives any maximum of the density on a bond between two like atoms of a non-metal or metalloid to those atoms.", "The remaining notes are on the crystal's structure and ground state.", "The gap in r²SCAN+rVV10 is typically 20 to 30% too narrow, by our tests."], "values": {"mean_charges_e": {"Rb": 0.84, "H": -0.77, "Cl": -0.85, "F": -0.89}, "mean_basin_volumes_Å3": {"Rb": 28.8, "H": 20.6, "Cl": 37.8, "F": 20.3}}, "structure": {"cell": {"a": 7.492, "b": 4.329, "c": 7.576, "beta": 109.23}, "sites": [["Rb", "2m", 0.2683, 0, 0.7856], ["Rb", "2n", 0.2468, 0.5, 0.2173], ["H", "1a", 0, 0, 0], ["Cl", "1f", 0, 0.5, 0.5], ["Cl", "1g", 0.5, 0, 0.5], ["F", "1e", 0.5, 0.5, 0]], "relaxed_in": "r²SCAN+rVV10", "starting_structure": "a calculated one from the Alexandria database"}, "ground_state": {"method": "r²SCAN+rVV10", "program": "our DFT code", "energy_above_hull_meV_per_atom": 27, "magnetic_order": "none"}, "run_times": {"this_property": ["Our DFT code, r²SCAN+rVV10 single point with Bader charges (8 atoms, 168 k-points): 20 s on 4 vCPUs (Intel Xeon)."]}}